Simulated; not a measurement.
{"formula": "Ti3RuRh2", "space_group": "P4/mmm", "property": "Mössbauer parameters", "of": {"nucleus": "99Ru"}, "method": {"name": "r²SCAN", "program": "dft", "known_error": "In our tests its isomer shifts missed 11 measured ones by 0.06 mm/s on average, of a range of 1.9."}, "notes": ["The parameters are for atoms at rest. Velocities are for the γ ray of 89.4 keV. The coupling is eQVzz, for the excited level's tabulated quadrupole moment Q of +231 mb (Stone, IAEA, INDC(NDS)-0833, 2021).", "The isomer shift is against Ru metal, from the density at the nucleus by a straight line that is fitted to the measured shifts of 11 sites. Four of those are complex ions, which we calculated in salts of our own choice. We haven't compared this nucleus's calculated couplings with measured ones."], "values": {"sites": {"Ru": {"isomer_shift_mm_per_s": 0.02, "quadrupole_coupling_mm_per_s": -0.01, "Vzz_1e21_V_per_m2": -0.115, "asymmetry": 0, "Vzz_axis": "along c"}}}, "structure": {"cell": {"a": 3.107, "c": 9.088}, "sites": [["Ti", "1a", 0, 0, 0], ["Ti", "2g", 0, 0, 0.3356], ["Ru", "1d", 0.5, 0.5, 0.5], ["Rh", "2h", 0.5, 0.5, 0.1651]], "relaxed_in": "r²SCAN", "starting_structure": "a calculated one from the Alexandria database"}, "ground_state": {"method": "r²SCAN", "program": "dft", "energy_above_hull_meV_per_atom": 26, "magnetic_order": "none"}, "notes_on_the_results": {"notes": ["By Löwdin's projections, Ru's d orbitals hold 7.43 electrons, and dxy + dx²−y² − (dxz + dyz)/2 − dz² is −0.03, with z along the axis of Vzz. These counts move charge from anions to cations, so they compare only between sites with like neighbours, and to about 0.03 electron. A positive imbalance makes Vzz more positive, but uneven p orbitals, which aren't counted, often outweigh it."]}, "run_times": {"this_property": ["r²SCAN single point with electric field gradients (6 atoms, 4,332 k-points): 9 s on 16 vCPUs (AMD EPYC).", "r²SCAN single point with electric field gradients (6 atoms, 2,000 k-points): 20 s on 4 vCPUs (AMD EPYC).", "r²SCAN single point (6 atoms, 968 k-points): 14 s on 4 vCPUs (AMD EPYC).", "Together these used 4.7 vCPU-minutes."]}}